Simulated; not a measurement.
{"material": "amorphous SiO₂/largely crystalline HfO₂ with an oxide layer of 75% Nb and 25% Be", "family": "dipole layers between amorphous silica and largely crystalline hafnia", "design": {"dopant": "Nb", "codopant": "Be", "share": 25}, "added_cations_1e14_per_cm2": {"Be": 1.81, "Nb": 5.44}, "method": "Learned potentials made this structure. NEP89 quenched the two films, and PET-MAD relaxed them, and then, with every mass set to 25 u, melted the middle of the stack at 5000 K, held it at 3200 K for 4.5 ps, cooled it to 1400 K in 9 ps and then to 100 K, and relaxed it. r²SCAN at 500 eV (PAW, Γ point, dipole correction) then relaxed it for up to 12 steps, towards 0.12 eV/Å. Atoms tagged 0 stayed where the potentials put them, and those tagged 2 moved as one body. The undoped stacks' and crystalline oxides' values were calculated beforehand in the DFT code, with the same PAW files. A threshold shift is the vacuum step of a blank, which is the same stack with a layer of HfO₂, less this stack's.", "check_against_measurements": "This method missed its check: for six elements, differences between mean shifts were 0.32 V off, where 0.25 was allowed and predicting no change gives 0.44. That supports a large change's direction, and not its size. The other quantities are unchecked. No measured shift was compared for Be. No measured shift was compared for Nb.", "limits": "There is no silicon channel, gate metal or fixed charge, and the layer was put at the interface by hand. The potentials have no explicit long-range electrostatics. PET-MAD's energies favour large dipoles more than r²SCAN's do, so it probably exaggerates differences between layers. The slab's free faces can set its gap. The melt's height is fixed by an assumed volume for each oxide, which the added thickness mostly repeats.", "note": "This is one small glass. Its step scatters from glass to glass by 0.6 to 1.2 V, depending on the layer, so only the mean of many is a prediction. A state's shares are as the DFT code divides it among the atoms, and another division would give other shares.", "zero_of_the_shifts": "The blank only adds HfO₂ to HfO₂, which should shift nothing, yet its vacuum step lies 0.26 ± 0.05 V from that of the stack with no layer, for an unknown cause. So the zero of these shifts is unsure by about that much, and those from the blank were mostly more negative than the measured ones. This layer's mean shift is negative from the blank and positive from the stack with no layer, so the calculation doesn't show which way it moves a threshold.", "threshold_shift_of_all_cells_V": {"mean": -0.161, "standard_error": 0.064, "cells": 128, "mean_from_the_stack_with_no_layer": 0.104}, "r2SCAN": {"vacuum_step_hafnia_less_silica_eV": -2.168, "slab_gap_eV": 2.993, "highest_filled_state_shares": {"O": 0.96, "Si": 0.03, "Hf": 0.01, "Nb": 0.0, "Be": 0.0}, "lowest_empty_state_shares": {"O": 0.32, "Si": 0.01, "Hf": 0.09, "Nb": 0.58, "Be": 0.0}, "threshold_shift_V": 0.542, "largest_force_left_eV_per_angstrom": 0.101, "dopants": {"Be": {"effective_coordination_number": 3.32, "oxygen_bond_angstrom": 1.594, "share_of_its_oxygens_on_Si": 0.43, "share_of_its_oxygens_on_Hf": 0.71}, "Nb": {"effective_coordination_number": 5.04, "oxygen_bond_angstrom": 1.946, "share_of_its_oxygens_on_Si": 0.23, "share_of_its_oxygens_on_Hf": 0.8}}, "Si_O_Si_bridges": 40, "oxygens_on_one_Si": 16, "O_O_bonds": 0}, "structure_from_the_learned_potentials": {"cell_angstrom": [10.5, 10.5, 29.0], "elements": "O O O Si O Si Si Si O O O O O O Si O Si Si O O O O O O Si O Si O O Si Si Si O Si O O O Si Si O O O O O O O O Si O O O Si O Si O O O O O O Si O Si O Si O Si O Si O Si O O O O O O O Hf O O O O O O Hf Hf Hf O Hf O Hf O O Hf O O O O O O O O O O Hf O O Hf O O O O Hf O Hf Hf O O O O Hf O Hf O O Hf O O O Hf Hf O O Hf Hf Hf Hf O Hf Hf O O Hf Nb O O O Nb O O O O O O O Be Nb O O O Be O Nb O Nb Nb O O", "tags": "1010001111111110011110001100010101011111001110111010111000000010011100001121121121221222111112221212112112221122111122222121122111112122222122211111111111111111111111111", "positions_angstrom": [[5.567, 8.183, 11.253], [4.009, 0.845, 5.696], [9.242, 0.511, 11.22], [4.506, 9.771, 5.811], [3.148, 3.468, 6.163], [2.521, 4.906, 6.759], [3.3, 4.941, 9.728], [8.325, 3.029, 8.98], [5.759, 10.185, 12.465], [4.728, 4.145, 17.106], [8.818, 2.218, 13.127], [0.668, 9.439, 11.912], [1.81, 4.664, 10.391], [8.086, 5.14, 12.924], [6.619, 5.27, 12.203], [4.399, 2.02, 8.056], [7.486, 9.611, 6.002], [5.141, 2.453, 9.435], [5.854, 3.856, 12.219], [4.902, 1.43, 10.748], [8.495, 8.782, 12.504], [7.993, 0.663, 5.861], [10.472, 0.589, 6.245], [8.596, 8.468, 5.588], [9.565, 9.457, 11.502], [6.626, 5.814, 10.656], [9.773, 7.464, 6.144], [3.448, 8.718, 5.099], [9.188, 4.302, 8.273], [4.949, 10.201, 11.007], [3.411, 1.947, 6.758], [8.124, 5.464, 14.529], [0.634, 7.739, 5.254], [9.422, 2.06, 11.664], [2.069, 1.305, 7.416], [3.35, 9.696, 11.042], [2.394, 7.647, 12.466], [1.859, 9.814, 16.736], [1.372, 3.868, 11.769], [6.673, 2.901, 9.007], [2.666, 6.396, 6.051], [0.243, 10.16, 8.641], [9.416, 8.558, 10.141], [4.306, 3.719, 9.992], [0.494, 2.54, 11.548], [9.349, 5.873, 6.071], [5.779, 9.994, 9.612], [2.022, 8.75, 11.28], [1.483, 8.128, 9.838], [8.902, 1.745, 8.139], [2.843, 3.516, 12.344], [9.834, 4.478, 6.784], [3.974, 6.245, 10.406], [0.632, 4.822, 14.62], [8.704, 2.992, 10.539], [1.863, 9.152, 6.94], [10.144, 7.732, 7.72], [6.03, 9.548, 5.229], [9.42, 3.087, 5.979], [0.948, 4.583, 6.933], [9.185, 1.55, 6.539], [3.348, 5.159, 8.117], [5.459, 6.899, 10.278], [7.209, 9.273, 7.565], [2.166, 7.961, 5.825], [9.591, 5.006, 15.095], [0.095, 8.579, 9.043], [3.946, 6.425, 15.099], [1.078, 0.036, 7.301], [4.611, 9.432, 7.408], [5.838, 8.989, 8.363], [5.655, 7.423, 8.751], [3.431, 9.485, 17.328], [3.053, 0.756, 19.389], [1.774, 4.388, 23.848], [5.905, 7.617, 16.928], [8.806, 5.737, 18.643], [4.213, 0.879, 23.898], [7.279, 9.541, 19.764], [0.562, 4.154, 20.263], [1.809, 2.641, 21.892], [10.115, 2.416, 17.277], [1.773, 0.888, 23.845], [7.026, 7.882, 23.849], [0.622, 0.824, 20.317], [5.651, 4.382, 22.375], [0.402, 4.385, 22.373], [8.319, 6.131, 23.473], [1.76, 3.272, 18.057], [5.915, 3.106, 15.915], [8.378, 3.148, 19.11], [2.24, 6.346, 19.698], [1.435, 3.706, 15.565], [4.216, 4.381, 23.899], [5.65, 0.88, 22.376], [9.464, 0.884, 23.901], [1.731, 0.889, 16.57], [1.811, 9.633, 21.891], [8.479, 0.365, 18.986], [9.466, 4.383, 23.898], [1.724, 8.872, 15.425], [7.904, 8.308, 18.153], [9.782, 2.636, 22.083], [3.423, 6.458, 17.806], [7.819, 7.085, 14.714], [8.317, 9.631, 23.474], [9.787, 9.636, 22.085], [4.534, 2.631, 22.085], [4.638, 0.868, 18.127], [3.216, 4.694, 20.097], [7.061, 6.134, 21.889], [9.785, 6.133, 22.079], [0.674, 7.876, 20.19], [3.213, 4.943, 16.186], [3.233, 8.14, 19.731], [9.896, 7.581, 18.498], [8.316, 2.633, 23.476], [4.536, 9.63, 22.083], [7.062, 9.627, 21.892], [7.025, 4.385, 23.845], [1.775, 7.882, 23.842], [2.578, 2.875, 19.848], [1.812, 6.13, 21.886], [5.085, 0.168, 14.43], [9.553, 7.698, 16.482], [4.536, 6.131, 22.082], [0.4, 0.886, 22.375], [6.152, 0.885, 20.309], [8.659, 10.227, 16.422], [8.526, 7.874, 20.333], [1.72, 9.802, 19.82], [10.219, 4.153, 18.543], [9.467, 7.881, 23.895], [5.692, 9.735, 18.453], [0.402, 7.882, 22.37], [5.654, 7.88, 22.376], [3.066, 6.13, 23.471], [3.066, 2.632, 23.474], [4.216, 7.88, 23.899], [7.329, 6.325, 19.868], [3.067, 9.629, 23.473], [7.059, 2.631, 21.893], [7.022, 0.882, 23.845], [6.661, 8.3, 13.048], [7.85, 8.402, 16.217], [0.676, 4.687, 12.996], [0.768, 5.997, 18.286], [6.223, 4.513, 20.217], [4.423, 2.853, 13.002], [4.152, 8.887, 14.25], [3.727, 1.168, 13.38], [4.236, 3.7, 14.688], [6.724, 9.404, 14.839], [0.884, 9.235, 17.967], [5.821, 7.643, 19.864], [1.518, 6.122, 15.025], [7.74, 2.068, 14.119], [6.63, 2.718, 19.719], [6.574, 1.968, 17.82], [7.005, 4.652, 15.34], [4.753, 1.209, 16.161], [1.221, 2.381, 16.753], [7.862, 2.162, 15.702], [2.761, 7.658, 14.335], [6.141, 1.98, 14.027], [4.559, 7.995, 18.124], [8.543, 1.348, 17.311], [5.908, 6.432, 13.062], [4.644, 2.618, 19.235]]}, "structure_after_r2SCAN": {"cell_angstrom": [10.5, 10.5, 29.0], "elements": "O O O Si O Si Si Si O O O O O O Si O Si Si O O O O O O Si O Si O O Si Si Si O Si O O O Si Si O O O O O O O O Si O O O Si O Si O O O O O O Si O Si O Si O Si O Si O Si O O O O O O O Hf O O O O O O Hf Hf Hf O Hf O Hf O O Hf O O O O O O O O O O Hf O O Hf O O O O Hf O Hf Hf O O O O Hf O Hf O O Hf O O O Hf Hf O O Hf Hf Hf Hf O Hf Hf O O Hf Nb O O O Nb O O O O O O O Be Nb O O O Be O Nb O Nb Nb O O", "tags": "1010001111111110011110001100010101011111001110111010111000000010011100001121121121221222111112221212112112221122111122222121122111112122222122211111111111111111111111111", "positions_angstrom": [[5.651, 8.176, 11.26], [4.009, 0.845, 5.696], [9.346, 0.509, 11.136], [4.506, 9.771, 5.811], [3.148, 3.468, 6.163], [2.521, 4.906, 6.759], [3.371, 4.973, 9.715], [8.348, 3.034, 8.966], [5.92, 10.261, 12.377], [4.964, 4.197, 16.964], [9.05, 2.231, 13.066], [0.752, 9.448, 11.886], [1.887, 4.693, 10.354], [8.303, 5.196, 12.834], [6.818, 5.285, 12.136], [4.399, 2.02, 8.056], [7.486, 9.611, 6.002], [5.183, 2.488, 9.391], [6.068, 3.862, 12.142], [4.97, 1.499, 10.742], [8.559, 8.838, 12.493], [7.993, 0.663, 5.861], [10.472, 0.589, 6.245], [8.596, 8.468, 5.588], [9.642, 9.461, 11.478], [6.753, 5.845, 10.599], [9.773, 7.464, 6.144], [3.448, 8.718, 5.099], [9.188, 4.302, 8.273], [5.017, 10.279, 10.988], [3.411, 1.947, 6.758], [8.36, 5.544, 14.433], [0.634, 7.739, 5.254], [9.552, 2.051, 11.571], [2.069, 1.305, 7.416], [3.425, 9.776, 11.017], [2.561, 7.702, 12.379], [2.217, 9.942, 16.605], [1.49, 3.849, 11.695], [6.703, 2.924, 8.969], [2.666, 6.396, 6.051], [0.243, 10.16, 8.641], [9.495, 8.513, 10.156], [4.386, 3.758, 9.976], [0.616, 2.538, 11.404], [9.349, 5.873, 6.071], [5.804, 10.017, 9.595], [2.108, 8.801, 11.222], [1.571, 8.172, 9.787], [8.902, 1.745, 8.139], [2.961, 3.468, 12.266], [9.834, 4.478, 6.784], [4.063, 6.242, 10.429], [0.857, 4.915, 14.512], [8.746, 2.988, 10.519], [1.863, 9.152, 6.94], [10.144, 7.732, 7.72], [6.03, 9.548, 5.229], [9.42, 3.087, 5.979], [0.948, 4.583, 6.933], [9.185, 1.55, 6.539], [3.348, 5.159, 8.117], [5.542, 6.9, 10.281], [7.209, 9.273, 7.565], [2.166, 7.961, 5.825], [9.835, 5.142, 15.02], [0.14, 8.575, 9.027], [4.208, 6.525, 15.051], [1.078, 0.036, 7.301], [4.611, 9.432, 7.408], [5.838, 8.989, 8.363], [5.655, 7.423, 8.751], [3.781, 9.6, 17.197], [3.435, 0.873, 19.301], [2.14, 4.526, 23.707], [6.264, 7.651, 16.862], [9.18, 5.868, 18.514], [4.579, 1.017, 23.756], [7.641, 9.675, 19.625], [0.898, 4.308, 20.12], [2.175, 2.78, 21.75], [10.416, 2.544, 17.097], [2.139, 1.026, 23.703], [7.392, 8.021, 23.707], [0.998, 0.96, 20.171], [6.016, 4.52, 22.233], [0.768, 4.523, 22.231], [8.685, 6.269, 23.331], [2.073, 3.37, 17.927], [6.151, 3.18, 15.764], [8.728, 3.281, 18.971], [2.583, 6.463, 19.557], [1.676, 3.818, 15.459], [4.582, 4.519, 23.757], [6.016, 1.018, 22.234], [9.829, 1.022, 23.759], [2.049, 1.01, 16.436], [2.177, 9.771, 21.749], [8.817, 0.51, 18.857], [9.832, 4.521, 23.757], [2.112, 9.02, 15.271], [8.257, 8.413, 18.043], [10.148, 2.774, 21.941], [3.781, 6.569, 17.733], [8.035, 7.158, 14.636], [8.683, 9.769, 23.332], [10.153, 9.774, 21.943], [4.9, 2.769, 21.944], [5.022, 0.983, 18.058], [3.55, 4.81, 19.981], [7.426, 6.272, 21.748], [10.151, 6.272, 21.938], [1.028, 8.005, 20.045], [3.479, 4.998, 16.04], [3.584, 8.268, 19.62], [10.26, 7.697, 18.328], [8.682, 2.771, 23.334], [4.901, 9.768, 21.941], [7.428, 9.766, 21.75], [7.391, 4.523, 23.704], [2.141, 8.02, 23.701], [2.927, 2.993, 19.709], [2.177, 6.268, 21.745], [5.309, 0.228, 14.367], [9.873, 7.828, 16.326], [4.902, 6.269, 21.941], [0.765, 1.025, 22.234], [6.48, 1.008, 20.156], [8.985, 10.332, 16.306], [8.887, 8.002, 20.216], [2.08, 9.924, 19.678], [10.559, 4.271, 18.393], [9.833, 8.019, 23.754], [6.066, 9.835, 18.304], [0.768, 8.02, 22.229], [6.02, 8.018, 22.234], [3.432, 6.268, 23.329], [3.431, 2.771, 23.332], [4.581, 8.018, 23.758], [7.695, 6.483, 19.716], [3.433, 9.768, 23.331], [7.425, 2.77, 21.751], [7.388, 1.02, 23.704], [6.716, 8.323, 13.032], [8.139, 8.494, 16.099], [0.821, 4.682, 12.912], [1.135, 6.118, 18.113], [6.603, 4.655, 20.083], [4.591, 2.866, 12.854], [4.557, 8.843, 14.033], [3.907, 1.208, 13.372], [4.464, 3.78, 14.532], [6.972, 9.518, 14.814], [1.244, 9.344, 17.818], [6.168, 7.782, 19.768], [1.779, 6.216, 14.826], [7.946, 2.069, 14.009], [6.984, 2.858, 19.584], [6.905, 2.092, 17.706], [7.267, 4.722, 15.264], [5.044, 1.301, 16.088], [1.508, 2.487, 16.616], [8.092, 2.219, 15.569], [3.041, 7.726, 14.212], [6.353, 2.0, 13.906], [4.906, 8.096, 18.022], [8.857, 1.459, 17.154], [6.088, 6.405, 13.031], [5.0, 2.766, 19.125]]}, "run_times": ["melt and quench of 2 cells with the learned potential PET-MAD, 64 runs (169 atoms): 3,645 to 6,798 s each on 4 vCPUs (AMD EPYC).", "r²SCAN relaxation, 128 runs (169 atoms): 113 to 1,267 s each on 16 vCPUs (AMD EPYC, Intel Xeon).", "HSE06 single point, 4 runs (169 atoms): 490 to 841 s each on 16 vCPUs (AMD EPYC, Intel Xeon)."]}